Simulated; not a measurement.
{"formula": "Rb2PrCl5", "space_group": "Pnma", "property": "band gap under pressure", "method": {"name": "r²SCAN+rVV10, from cells of slightly less and more volume with the shape and atoms relaxed, at 0 K", "program": "our DFT code", "known_error": "In our tests of r²SCAN on nine mostly stiff crystals without moments, the gap's dE/d ln V was on average 1.0 eV from the measured one and its dE/dP 7 meV per GPa, though a soft crystal's error per GPa can be many times that; none of those tests used our PAW files with 4f in the core."}, "notes": ["With 4f held in the core, the band edges are those of the other electrons, and the real crystal may have a 4f level between them.", "The remaining notes are on the crystal's structure and ground state.", "Pr is calculated as trivalent, with its 4f electrons held in the core, so their moment and levels are left out. Its PAW file is pslibrary's, regenerated with an added f projector that was set by agreement with VASP.", "The gap in r²SCAN+rVV10 is usually too narrow, but the 4f levels that are left out, above all Pr's and Tb's, can really lie inside a wide gap, and make the real one narrower still."], "caution": "Some of these results are doubtful; see the notes after them.", "values": {"gap_slope_with_pressure_meV_per_GPa": -45.2, "gap_slope_with_log_volume_eV": 0.94, "least_direct_gap_slope_with_log_volume_eV": 1.03, "hydrostatic_bulk_modulus_GPa": 20.9}, "structure": {"cell": {"a": 12.927, "b": 8.947, "c": 8.111}, "sites": [["Rb", "8d", 0.1705, 0.0076, 0.0613], ["Pr", "4c", 0.0065, 0.25, 0.5749], ["Cl", "4c", 0.0081, 0.25, 0.9198], ["Cl", "4c", 0.183, 0.25, 0.3796], ["Cl", "4c", 0.2962, 0.25, 0.8438], ["Cl", "8d", 0.0723, 0.5438, 0.6686]], "relaxed_in": "r²SCAN+rVV10", "starting_structure": "a calculated one from the Materials Project"}, "ground_state": {"method": "r²SCAN+rVV10", "program": "our DFT code", "energy_above_hull_meV_per_atom": 0, "band_gap_eV": 5.26, "magnetic_order_without_4f_moments": "none"}, "notes_on_the_results": {"notes": ["With 2% less and more volume (steps of 0.02 in ln V), and the shape and atoms relaxed, the pressure changes by +0.44 and −0.40 GPa, which is a bulk modulus of 20.9 GPa. Each 1% of volume changes a by 0.51%, b by 0.08% and c by 0.41%.", "The r²SCAN+rVV10 gap changes by −20 meV when squeezed and by +18 meV when stretched, so dE/d ln V is 0.94 eV and dE/dP is −45.2 meV per GPa.", "The least direct gap changes by −22 meV when squeezed and by +20 meV when stretched, so its dE/d ln V is 1.03 eV and its dE/dP is −49.6 meV per GPa.", "A slope of under 1 eV in the volume is within the method's error, so even its sign is unsure."]}, "run_times": {"this_property": ["Our DFT code, r²SCAN+rVV10 relaxation in a fixed cell, 6 runs (32 atoms, 54 k-points): from 23 s (1 step) to 50 s (5 steps) on 16 vCPUs (AMD EPYC), summing to 3.7 min.", "Our DFT code, r²SCAN+rVV10 single point with band energies, 3 runs (32 atoms): from 15 s (18 k-points, bands at 20 k-points) to 22 s (12 k-points, bands at 21 k-points) on 16 vCPUs (AMD EPYC), summing to 58 s.", "Together these used 74 vCPU-minutes."]}}